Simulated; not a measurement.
{"formula": "Y4Te5Se", "space_group": "C2/m", "property": "relaxed structure and formation energy", "method": {"name": "r²SCAN+rVV10", "program": "dft"}, "notes": ["A learned potential took the relaxation's first steps, and DFT finished it. No distortion of lower symmetry was looked for, except any that an order of spins or orbitals brings, so the crystal may be unstable against one.", "The values with spin–orbit coupling rest on a further run, with no atom moved. All the others leave it out.", "The hull is built from a list of measured and predicted phases of these elements, in the same method. Most of those were relaxed by a learned potential and then loosely by DFT, which in a few left the potential's cell as it was.", "In our tests the cohesive energies of 22 transition metals missed by 0.4 eV per atom on average, and a compound carries its elements' errors in proportion.", "A label such as Y1 counts that element's sites, in the structure's order.", "The formation energy is relative to hcp Y (ferromagnetic in r²SCAN+rVV10, unlike the real metal; the moments lower that metal by about 40 meV per Y atom), trigonal Te and trigonal Se.", "Our list of phases has no other structure of this formula, so none was compared."], "caution": "Some of these results are doubtful; see the notes after them.", "values": {"formation_energy_eV_per_atom": -1.673, "energy_above_hull_meV_per_atom": 96, "cohesive_energy_eV_per_atom": 4.93, "band_gap_eV": 0.0, "states_at_fermi_level_per_eV_per_atom": 0.06, "unenhanced_sommerfeld_coefficient_mJ_per_K2_per_mol_of_atoms": 0.14, "density_g_per_cm3": 5.34, "volume_Å3_per_atom": 33.34, "magnetic_order": "none", "formation_energy_with_spin_orbit_eV_per_atom": -1.667, "band_gap_with_spin_orbit_eV": 0.0, "states_at_fermi_level_with_spin_orbit_per_eV_per_atom": 0.1, "dimensions_of_bonding": 3, "is_polar": false, "nearest_neighbours_Å": {"Y–Te": 2.94, "Y–Se": 3.03}, "neighbours": {"Y1": "5 Te (2 at 3.00, 1 at 3.03 and 2 at 3.09 Å) and 1 Se at 3.09 Å [YTe₅Se octahedron, angles 87 to 94°]", "Y2": "4 Te (1 at 2.94, 1 at 3.02 and 2 at 3.04 Å) and 2 Se at 3.03 Å [YTe₄Se₂ octahedron]", "Te1": "4 Y at 3.04 Å", "Te2": "3 Y (1 at 2.94 and 2 at 3.00 Å)", "Te3": "4 Y (1 at 3.02, 1 at 3.03 and 2 at 3.09 Å)", "Se": "6 Y (4 at 3.03 and 2 at 3.09 Å)"}, "lowest_mixture_of_other_formulas": [{"formula": "Y2Te3", "space_group": "Fddd", "share_of_atoms": 0.833, "formation_energy_eV_per_atom": -1.685, "structure_is_from": "the Materials Project"}, {"formula": "Y2Se3", "space_group": "Fddd", "share_of_atoms": 0.167, "formation_energy_eV_per_atom": -2.192, "structure_is_from": "the Materials Project"}], "energy_above_that_mixture_meV_per_atom": 96}, "structure": {"cell": {"a": 18.716, "b": 4.279, "c": 8.593, "beta": 104.28}, "sites": [["Y", "4i", 0.1702, 0, 0.5988], ["Y", "4i", 0.4963, 0, 0.2487], ["Te", "2a", 0, 0, 0], ["Te", "4i", 0.334, 0, 0.1595], ["Te", "4i", 0.3371, 0, 0.664], ["Se", "2c", 0, 0, 0.5]], "relaxed_in": "r²SCAN+rVV10", "before_relaxation": {"source": "a calculated one from the Alexandria database", "space_group": "C2/m", "cell": {"a": 18.81, "b": 4.291, "c": 8.69, "beta": 103.6}, "sites": [["Y", "4i", 0.1688, 0, 0.594], ["Y", "4i", 0.4972, 0, 0.2496], ["Te", "2a", 0, 0, 0], ["Te", "4i", 0.3353, 0, 0.165], ["Te", "4i", 0.3361, 0, 0.6662], ["Se", "2c", 0, 0, 0.5]]}}, "notes_on_the_results": {"notes": ["The states at the Fermi level are averaged over about 0.1 eV. Its bands overlap so little that this average may be what gives it most of them, so they and the Sommerfeld coefficient are only rough.", "Through its 5 Te and 1 Se, Y1 shares edges with 8 Y, and corners with 2 Y (Y–Te/Se–Y 176 to 180°). Through its 4 Te and 2 Se, Y2 shares edges with 8 Y, and corners with 5 Y (Y–Te/Se–Y 176 to 180°).", "No lower state came from starting with parallel spins.", "It has no gap, as the valence and conduction bands overlap, by at least 0.07 eV.", "With spin–orbit coupling it has no gap, as the valence and conduction bands overlap by at least 0.11 eV. Without it there is none, as they overlap by at least 0.07 eV. The two overlaps come from different k-points, so a change in them needn't all be the coupling's.", "Its bands, in r²SCAN+rVV10, touch or overlap only slightly, and that functional can close a real gap."], "on_the_method": {"known_error": "On compounds with a large volume per atom in our tests, it missed measured formation enthalpies by 0.06 eV per atom and volumes by 1.7% on average. Its competing phases and elements may have used any of our builds. Put on one zero, their energies agreed within 0.13 meV per atom in nine of ten, but about one magnetic run in fifty ended in another state."}}, "run_times": {"relaxation_and_ground_state": ["The learned potential PET-MAD, first guess at the structure, which DFT may not use (10 atoms): 10 s on 4 vCPUs (AMD EPYC).", "r²SCAN+rVV10 single point, 2 runs (10 atoms): 14 s (96 k-points, light settings) and 20 s (36 k-points, spin-polarised) on 4 vCPUs (Intel Xeon).", "r²SCAN+rVV10 single point, 3 runs (10 atoms): from 7 s (96 k-points, spin-polarised, light settings) to 11 s (288 k-points) on 16 vCPUs (AMD EPYC), summing to 25 s.", "r²SCAN+rVV10 relaxation (10 atoms, 135 k-points, 7 steps): 17 s on 16 vCPUs (AMD EPYC).", "r²SCAN+rVV10 single point with band energies, 2 runs (10 atoms, 135 k-points): 15 s (bands at 204 k-points) and 15 s (bands at 21 k-points) on 16 vCPUs (AMD EPYC).", "r²SCAN+rVV10 single point with density of states (10 atoms, 80 k-points, 640-point k-mesh for the density of states): 17 s on 16 vCPUs (AMD EPYC).", "r²SCAN+rVV10+SOC single point with density of states (10 atoms, 80 k-points, 640-point k-mesh for the density of states): 85 s on 16 vCPUs (Intel Xeon).", "r²SCAN+rVV10+SOC single point with band energies (10 atoms, 80 k-points, bands at 11 k-points): 23 s on 16 vCPUs (AMD EPYC).", "Together these used 55 vCPU-minutes."]}}